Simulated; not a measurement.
{"property": "XPS core-level shifts at a defect", "host": "wurtzite GaN", "formula": "GaN", "space_group": "P6_3mc", "defect": "As on a site of N next to a vacancy of N", "symbol": "As_N–v_N(-1)", "charge": -1, "series": ["Core-level shifts of As in wurtzite GaN", "Core-level shifts of the host's atoms around a guest on a site of N next to a vacancy of N in wurtzite GaN"], "method": "Every value is calculated by DFT, and not measured, in the plane-wave PAW program VASP 6.6.1. The cell has 156 sites, on a lattice from r²SCAN in our DFT code, with one mean-value k-point, a cutoff of 410 eV, a finer grid for the density than usual and the PAW files As_GW, Ga_d_GW and N. The start is the lowest state of this charge in an earlier search of many sites, shapes and spins, in r²SCAN and HSE06. Its relaxation is in the meta-GGA r²SCAN, as a closed shell. That state's bonds, charges and core levels are used to choose at most three atoms, within 5.5 Å of the defect. On that structure, r²SCAN, the screened hybrid HSE06 and the GGA PBEsol give each one's binding energy as the difference of two total energies (ΔSCF), without and with a whole core hole. Its electron leaves the cell, the valence electrons relax, and the atoms and the other core electrons are held. The hole has no spin, and there is no spin–orbit coupling. Such an energy holds a constant of the PAW file, so only its shift is given, from a reference in the same supercell. Our own code aligns each cell with the perfect one by its far atoms' core levels, and takes out the potential of a charged defect's images, as Kumagai and Oba's point charges (Phys. Rev. B 89, 195205) in the crystal's calculated static permittivity. Bader charges are from critic2, with the smooth valence density summed in the whole density's basins, so they can differ from all-electron ones. The warm-ups start from neutral atoms' density, which in a charged cell draws a harmless warning from VASP's mixer (BRMIX).", "definitions": "A positive shift is to a higher binding energy. It's that between two peaks of one sample, with one Fermi level, in the limit of few defects. A defect that moves the Fermi level also moves all the peaks together, which isn't counted. A charged defect's own potential is counted, with no screening by free carriers or by a nearby defect of the other sign. The initial-state part is from the Kohn–Sham core level in the ground state, and the screening part is the rest, which is negative where the electrons screen the hole better than at the reference. The final state is the one that an SCF with a closed shell reached, and there are no satellites, widths or intensities. Few atoms lie beside a dilute defect, so a shift doesn't show that its peak could be seen. A small v is a vacancy.", "lab_check": "This method missed its lab check, whose mark was a mean miss of 25%. On 36 shifts of a host's atom with one or two known bonds changed, r²SCAN's mean miss was 0.63 eV, or 56% of the measured shifts' mean size (59% in HSE06 and 52% in PBEsol). Of the 34 that were measured at 0.3 eV or more, it gave 33 the right sign and 1 almost no shift, but it gave the smaller shift of Si–H in silicon the wrong sign. All are lines of O, C, Si, Ge or As, so no metal's line was checked, and none was measured at a lone defect in a bulk crystal. They are of the same bond at a surface, at an interface or in a film, where its strain, screening and charge differ. Our shift was too large in 13 of the 14 where our defect was charged (mostly O–H), and too small in 15 of the 22 where it was neutral. On 6 shifts between two forms of a guest, mostly in heavily doped or implanted samples, r²SCAN's mean miss was 2.55 eV (89%), with every sign right. Most of that miss is from two shifts in SiO₂ between forms of opposite charge, which it made about 2.5 times too large.", "known_error": "In our tests in r²SCAN, a cell about twice as large moved 35 shifts at 16 charged defects by a mean 0.02 eV (1.5% of their mean size) and at most 0.08, and 12 shifts at 6 neutral ones by a mean 0.04 eV (6%) and at most 0.15, at a deep defect in silicon. A cutoff of 600 eV with harder PAW files for the light elements moved 20 shifts by a mean 0.01 eV (0.7%). Like atoms' core levels in the perfect cells differ by up to 0.04 eV, and mostly by under 0.01, so a shift of under 0.1 eV means little. Searching 61 defects again, with three times the random moves, found a lower state at 7 of their 183 stable charges (4%).", "notes": ["This PAW file for As freezes the shallow 3d shell that holds the hole, which can put its shifts off, above all beside O or F. "], "lines": [{"line": "As 3d", "atom": "As1", "which": "the defect's own As", "neighbours_in_r²SCAN": "4 Ga at 2.27 to 2.33 Å", "Bader_charge_in_r²SCAN_e": -0.94, "against": "the line of As_Ga(+2) in the same crystal", "shift_eV": {"r²SCAN": -5.33, "HSE06": -5.4, "PBEsol": -4.95}, "agreement_between_methods": "The three methods agree on the sign. They span 0.45 eV, or 9% of their mean size.", "parts_in_r²SCAN_eV": {"initial_state": -5.29, "screening": -0.04}, "alignment_and_images_included_in_r²SCAN_eV": -0.96, "reference_sites_in_r²SCAN": [{"neighbours": "4 N at 1.83 to 1.84 Å", "Bader_charge_e": 2.1}]}, {"line": "Ga 2p", "atom": "Ga2", "which": "the Ga whose bonds the defect changes most, or one of several such, which is on or near a site of its own, 1.7 Å from the nearest part of the defect", "neighbours_in_r²SCAN": "2 N at 1.99 Å, 1 As at 2.33 Å and 1 Ga at 2.46 Å", "Bader_charge_in_r²SCAN_e": 0.88, "against": "the line of Ga in the perfect crystal", "shift_eV": {"r²SCAN": -0.92, "HSE06": -0.95, "PBEsol": -0.89}, "agreement_between_methods": "The three methods agree on the sign. They span 0.06 eV, or 7% of their mean size.", "parts_in_r²SCAN_eV": {"initial_state": -0.35, "screening": -0.57}, "alignment_and_images_included_in_r²SCAN_eV": -0.29, "reference_sites_in_r²SCAN": [{"neighbours": "4 N at 1.95 Å", "Bader_charge_e": 1.61}]}, {"line": "N 1s", "atom": "N19", "which": "of the N at and around the defect, the one with the largest initial-state shift, which is on or near a site of its own, 3.4 Å from the nearest part of the defect", "neighbours_in_r²SCAN": "4 Ga at 1.89 to 2.00 Å", "Bader_charge_in_r²SCAN_e": -1.62, "against": "the line of N in the perfect crystal", "shift_eV": {"r²SCAN": -0.87, "HSE06": -0.88, "PBEsol": -0.82}, "agreement_between_methods": "The three methods agree on the sign. They span 0.06 eV, or 7% of their mean size.", "parts_in_r²SCAN_eV": {"initial_state": -0.73, "screening": -0.14}, "alignment_and_images_included_in_r²SCAN_eV": -0.26, "reference_sites_in_r²SCAN": [{"neighbours": "4 Ga at 1.95 Å", "Bader_charge_e": -1.61}]}], "structure_in_r²SCAN": {"shape": "One As lies on a 4-fold site of N, with 4 Ga at 2.27 to 2.33 Å. A 4-fold site of N is empty, 2.93 Å from the As. Of the host's other atoms, these have drawn together: Ga–Ga from 3.18 to 2.46 Å and Ga–Ga from 3.18 to 2.64 Å.", "largest_force_eV_per_Å": 0.02, "triplet_above_the_closed_shell_at_this_structure_and_k_point_eV": 1.53, "nearest_and_most_shifted_atoms": {"columns": "atom, x, y and z (Å from the defect's middle), Bader charge (e), and initial-state shift (eV; As 3d, Ga 2p and N 1s) from its own site in the perfect crystal, or for one of the defect's own atoms from its reference", "rows": ["As1 0.000 0.871 1.176 -0.94 -5.29", "Ga2 0.001 0.851 -1.158 +0.88 -0.35", "Ga3 -1.317 -1.875 -0.459 +1.09 -0.40", "Ga4 1.320 -1.881 -0.455 +1.08 -0.41", "Ga5 0.001 -0.681 -3.085 +1.11 -0.34", "Ga6 0.002 -1.159 2.190 +1.40 -0.30", "Ga7 1.777 1.977 2.099 +1.40 -0.17", "Ga8 -1.773 1.978 2.107 +1.40 -0.16", "N9 3.025 -0.905 -1.129 -1.59 -0.20", "N10 -3.029 -0.905 -1.134 -1.59 -0.20", "N11 -1.537 -1.741 -3.752 -1.60 -0.28", "N12 1.538 -1.752 -3.748 -1.60 -0.26", "N13 1.651 1.957 -1.308 -1.61 -0.62", "N14 -1.650 1.953 -1.311 -1.61 -0.62", "N15 -1.650 -1.896 1.499 -1.61 -0.61", "N16 1.651 -1.904 1.503 -1.61 -0.61", "N17 -1.598 -3.697 -1.182 -1.61 -0.53", "N18 1.608 -3.703 -1.174 -1.61 -0.53", "N19 -0.002 1.129 -3.937 -1.62 -0.73"]}, "references": {"As_Ga(+2)": "One As lies on a 4-fold site of Ga, with 4 N at 1.83 to 1.84 Å."}, "primitive_cell_Å": ["3.1839 0.0000 0.0000", "-1.5920 2.7574 0.0000", "0.0000 0.0000 5.1846"], "supercell_matrix": [[3, -1, 1], [-2, -3, 2], [1, -2, -2]], "nearest_image_Å": 12.6}, "run_times": ["r²SCAN relaxation in VASP, with core levels and a triplet's single point, 2 runs (155 to 156 atoms): 820 to 1,458 s each on 16 vCPUs (AMD EPYC, Intel Xeon).", "r²SCAN relaxation of the perfect cell in VASP, with core levels (156 atoms): 701 s on 16 vCPUs (AMD EPYC).", "r²SCAN single point in VASP, and its Bader charges in critic2, 3 runs (155 to 156 atoms): 484 to 708 s each on 16 vCPUs (AMD EPYC, Intel Xeon).", "r²SCAN single points without a core hole and with each, in VASP, from a semilocal warm-up, 4 runs (155 to 156 atoms): 970 to 1,496 s each on 16 vCPUs (AMD EPYC).", "HSE06 single point without a core hole, in VASP, from a semilocal warm-up, 3 runs (155 to 156 atoms): 2,065 to 3,015 s each on 16 vCPUs (AMD EPYC).", "HSE06 single point with a core hole, in VASP, from a semilocal warm-up, 6 runs (155 to 156 atoms): 1,604 to 2,842 s each on 16 vCPUs (AMD EPYC, Intel Xeon).", "PBEsol single points without a core hole and with each, in VASP, from a semilocal warm-up, 4 runs (155 to 156 atoms): 443 to 1,028 s each on 16 vCPUs (AMD EPYC, Intel Xeon).", "PBEsol single point without a core hole, in VASP, from a semilocal warm-up (156 atoms): 181 s on 16 vCPUs (Intel Xeon)."]}